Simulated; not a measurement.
{"formula": "Zr2TaRu3", "space_group": "Cmmm", "property": "orbital make-up of the electronic states", "method": {"name": "r²SCAN, with Löwdin's projections of the states", "program": "our DFT code", "known_error": "In our tests on 61 crystals, our DFT code and VASP agreed within 0.05 eV on a centre and 1 point on a share nine times in ten, but another choice of orbitals often changes a share by 10 to 60% of itself, and typically moves a centre by 0.1 eV, or by 0.3 for an early metal's d and 0.7 for a metal's p."}, "notes": ["Our DFT code projects the states on free atoms' orbitals, made orthogonal by Löwdin's method, and our own script averages over energy, so counts and shares are approximate.", "A shell's centre is the mean energy of the middle 80% of its filled states, over all its element's atoms, and its marks are the means around their 10% and 90% points. Its count includes its share of the bonds, so a formally empty shell has one too.", "Energies are from the Fermi level, and states are counted down to −12 eV, or −17 for Zr 4d and Ta 5d. A shell may have gaps between its marks, so its centre is a mean and needn't be a level. Weight in a distant band can pull a mark far out, and the centre too.", "Densities of states are of both spins, and are converged to about 5%, except beside narrow peaks and in dips. Those at the Fermi level are averaged over about 0.1 eV, so beside a steep edge they take in its tail.", "The rest of the states lies in shells that aren't named, such as most elements' outer s, or in no orbital, as between the atoms. Most metals' empty p shells aren't projected on, so their neighbours' counts and shares take in part of that weight.", "These states are calculated without spin–orbit coupling, which would split Ta 5d."], "structure": {"cell": {"a": 4.566, "b": 13.666, "c": 3.212}, "sites": [["Zr", "4i", 0, 0.3348, 0], ["Ta", "2a", 0, 0, 0], ["Ru", "2c", 0.5, 0, 0.5], ["Ru", "4j", 0, 0.161, 0.5]], "relaxed_in": "r²SCAN", "starting_structure": "a calculated one from the Alexandria database"}, "values": {"filled_shells": {"Zr 4d": {"electrons_per_atom": 2.9, "centre_eV": -3.34, "lower_mark_eV": -5.1, "upper_mark_eV": -1.2}, "Ta 5d": {"electrons_per_atom": 3.7, "centre_eV": -3.6, "lower_mark_eV": -5.2, "upper_mark_eV": -1.3}, "Ru 4d": {"electrons_per_atom": 7.3, "centre_eV": -3.31, "lower_mark_eV": -4.9, "upper_mark_eV": -1.8}}, "states_at_the_fermi_level_per_eV_per_atom": 0.54, "mean_states_per_eV_per_atom_in_ranges_from_the_fermi_level": {"−1.5 to 0 eV": 0.3, "−0.3 to 0 eV": 0.38, "0 to 0.3 eV": 0.89, "0 to 1.5 eV": 1.32}, "shares_at_the_fermi_level_percent": {"Ru 4d": 56, "Zr 4d": 22, "Ta 5d": 16, "the rest": 6}, "states_at_the_fermi_level_per_eV_per_atom_of_its_element": {"Zr 4d": 0.35, "Ta 5d": 0.53, "Ru 4d": 0.6}}, "ground_state": {"method": "r²SCAN", "program": "our DFT code", "energy_above_hull_meV_per_atom": 30, "magnetic_order": "none"}, "notes_on_the_results": {"notes": ["Within 1.5 eV of the Fermi level the density of states, per eV and atom and averaged over about 0.1 eV, is highest (1.52) at +0.55 eV. Within 1.5 eV of the Fermi level it is lowest (0.24) at −0.60 eV."]}, "run_times": {"this_property": ["Our DFT code, r²SCAN single point with density of states (6 atoms, 704 k-points, 4,500-point k-mesh for the density of states): 19 s on 16 vCPUs (AMD EPYC)."]}}